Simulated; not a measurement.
{"formula": "C5H6N4O3", "space_group": "P2_1/c", "property": "refractive index and optical absorption", "method": {"name": "r²SCAN+rVV10 by independent particles, moved to HSE06's gap, without excitons, local fields, phonons or spin–orbit coupling", "program": "dft", "known_error": "In our tests on three crystals of molecules or rare-gas atoms the refractive index was 6 to 9% too high, partly because their relaxed cells are denser than the measured ones."}, "notes": ["Local fields, which are strong in a molecule or a molecular ion, would lower the index most along its bonds, and can halve the birefringence, though they hardly changed a carbonate's.", "The onsets rest on HSE06's gap, which is too narrow in such crystals, and leave out excitons, which lower a real edge and so take back much of that error, or reverse it. In our two tests, that gap lay 0.3 and 0.4 eV above the measured edge of absorption.", "Coordinates of k are in the reciprocal axes of the conventional cell."], "caution": "The crystal's structure or ground state is in some doubt; see the notes after the results.", "values": {"refractive_index_at_long_wavelengths": 1.81, "electronic_permittivity": 3.27, "refractive_index_at_589_nm": 1.86, "refractive_index_at_589_nm_by_polarisation": {"along b": 1.76, "nearly perpendicular to the ab plane": 1.9, "at 9° from a": 1.93}, "birefringence_at_long_wavelengths": 0.148, "birefringence_at_589_nm": 0.17, "abbe_number": 18, "onset_of_direct_absorption_at_1_per_μm_eV": 3.14, "onset_above_band_gap_eV": 0.11, "onset_of_direct_absorption_at_10_per_μm_eV": 4.28, "direct_absorption_at_589_nm_per_μm": 0, "efficiency_of_an_ideal_solar_cell_0.5_μm_thick_by_direct_absorption_percent": 2.6}, "structure": {"cell": {"a": 4.865, "b": 10.997, "c": 11.697, "beta": 102.18}, "sites": [["C", "4e", 0.0093, 0.0408, 0.1686], ["C", "4e", 0.1593, 0.65, 0.1785], ["C", "4e", 0.2369, 0.0097, 0.3727], ["C", "4e", 0.3858, 0.6997, 0.2675], ["C", "4e", 0.3961, 0.6723, 0.3876], ["H", "4e", 0.1383, 0.5413, 0.9329], ["H", "4e", 0.1929, 0.5761, 0.4988], ["H", "4e", 0.263, 0.2293, 0.5465], ["H", "4e", 0.356, 0.551, 0.8285], ["H", "4e", 0.3761, 0.0788, 0.4202], ["H", "4e", 0.4326, 0.2075, 0.9398], ["O", "4e", 0.1215, 0.6753, 0.0743], ["O", "4e", 0.1782, 0.5278, 0.637], ["O", "4e", 0.2277, 0.183, 0.7012], ["N", "4e", 0.0203, 0.0675, 0.2838], ["N", "4e", 0.1978, 0.5963, 0.4127], ["N", "4e", 0.4128, 0.2153, 0.0257], ["N", "4e", 0.4283, 0.2305, 0.7734]], "relaxed_in": "r²SCAN+rVV10", "starting_structure": "a measured one from the Crystallography Open Database"}, "ground_state": {"method": "r²SCAN+rVV10", "program": "dft", "energy_above_hull_meV_per_atom": 231, "magnetic_order": "none"}, "notes_on_the_results": {"notes": ["Every transition is moved up by 1.37 eV, which makes the least direct gap 3.04 eV, as in HSE06. That is also its band gap, to within 0.02 eV.", "The transition across r²SCAN+rVV10's least direct gap, at the zone-boundary point k = (0.5, 0, 0), is weak: its Kane energy 2|p|²/m is 0.01 eV, as a mean over polarisations. That is summed over the 2 transitions within about 0.03 eV of the lowest. The first transition at that point whose mean Kane energy is 1 eV or more lies 1.33 eV higher.", "Some polarisation reaches 1 per μm at 3.09 eV, and at 3.32 eV all of them do, a spread of 0.23 eV. The first polarisation lies at 37° from c and the last along b, 90° apart.", "Up to 10 eV, the mean ε₂, smoothed by 0.1 eV, has 7 peaks, of which the lowest in energy and the most prominent are 0.25 at 3.4 eV, 4.3 at 4.5 eV, 3.1 at 6.4 eV and 2.3 at 8.3 eV.", "Sunlight (AM1.5G) offers 1.7 mA/cm² above the band gap of 3.03 eV, of which a film 500 nm thick on a mirror, with no reflection at its front, absorbs 1.0. With only the radiative loss of a perfect absorber with that gap, a film's efficiency would be 2.6%.", "The remaining notes are on the crystal's structure and ground state.", "In our tests on crystals of molecules, so narrow a gap in r²SCAN+rVV10 was typically 25 to 40% narrower than HSE06's, which may itself be too narrow."]}, "run_times": {"this_property": ["HSE06 single point with band energies (72 atoms, 20 k-points, bands at 7 k-points): 56 s on 32 vCPUs (Intel Xeon).", "r²SCAN+rVV10 single point with independent-particle optics (72 atoms, 32 k-points, 287 bands, k·p interpolation between the k-points): 38 s on 16 vCPUs (AMD EPYC).", "r²SCAN+rVV10 single point with independent-particle optics (72 atoms, 32 k-points, 1 k-point for the optics, 90 empty bands): 33 s on 16 vCPUs (Intel Xeon).", "Together these used 49 vCPU-minutes."]}}